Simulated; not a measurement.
{"series": "Capture at the (+2/+1) level of F_i in wurtzite GaN, alone and with a neighbouring defect", "what_changes": "the neighbour", "about": "These values are gathered from the members' own records, and the series may have further members that aren't given here. A pair of members is compared in the methods that have both. The methods disagree on it if two put it in opposite orders, each by more than any stated margin, and it's otherwise too close to tell if one is within that margin. Signs are counted likewise. A percentage is null where the mean size is within the margin. Agreement between methods doesn't show that they're right.", "quantities": [{"quantity": "the level above the valence band, in eV", "methods_and_checks": ["DFT, in supercells of 120 to 224 sites, with the screened hybrid HSE06, r²SCAN with 1/ε∞ of exact exchange (DD-r²SCAN), the middle-range hybrid HISS and plain r²SCAN. Each has its own band edges and its own curves, along the line between the two charges' minima. A small v is a vacancy. HSE06's levels passed their lab check, missing 55 measured ones, mostly in Si, Ge and GaN, by 0.13 eV on average (10% of the gap), while HISS's and r²SCAN's failed it. HSE06's differences within a host missed by 0.14 eV, nearly their own mean size, its only three in oxides were about 0.4 eV too shallow, and no gate oxide or silicon nitride was checked."], "members": [{"member": "O_N–F_i", "note": "+1 is never the stable charge. Its own record has further notes. It's outside the gap in r²SCAN.", "HSE06": 0.23, "DD-r²SCAN": 0.2, "HISS": 0.49}, {"member": "F_i–F_i", "HSE06": 1.19, "DD-r²SCAN": 1.44, "HISS": 1.55}, {"member": "Si_Ga–F_i", "note": "+1 is never the stable charge. Its own record has further notes. It's outside the gap in r²SCAN. The search for starts, in HSE06 or r²SCAN, met a state well under its own lowest Si_Ga–F_i(+2), at this charge or another, in which the host had rearranged further or another defect had formed. That state wasn't taken as a start.", "HSE06": 0.38, "DD-r²SCAN": 0.39, "r²SCAN": -0.34}, {"member": "Ge_Ga–F_i", "note": "+1 is never the stable charge. Its own record has further notes. It's outside the gap in r²SCAN.", "HSE06": 0.28, "DD-r²SCAN": 0.27, "HISS": 0.57, "r²SCAN": -0.46}]}, {"quantity": "the mean of the two charges' relaxation energies, in eV", "methods_and_checks": ["DFT, in supercells of 120 to 224 sites, with the screened hybrid HSE06, r²SCAN with 1/ε∞ of exact exchange (DD-r²SCAN), the middle-range hybrid HISS and plain r²SCAN. Each has its own band edges and its own curves, along the line between the two charges' minima. A small v is a vacancy. These missed their lab check: 20 in HSE06, mostly in GaN, were too large by 0.17 eV on average (53% of their mean), as an offset and not a factor, though changes within a host were good to 28%."], "members": [{"member": "O_N–F_i", "note": "+1 is never the stable charge. Its own record has further notes. HSE06's, DD-r²SCAN's, HISS's and r²SCAN's rest on an extended curve. In r²SCAN the relaxation energy of O_N–F_i(+2) is from a calculated point that the curves leave out, where the carrier has partly spread.", "HSE06": 2.63, "DD-r²SCAN": 2.57, "HISS": 3.04}, {"member": "F_i–F_i", "HSE06": 1.1, "DD-r²SCAN": 1.13, "HISS": 1.19, "r²SCAN": 0.99}, {"member": "Si_Ga–F_i", "note": "+1 is never the stable charge. Its own record has further notes. HSE06's, DD-r²SCAN's, HISS's and r²SCAN's rest on an extended curve. In r²SCAN the relaxation energy of Si_Ga–F_i(+2) is from a calculated point that the curves leave out, where the carrier has partly spread.", "HSE06": 2.56, "DD-r²SCAN": 2.58, "HISS": 3.01}, {"member": "Ge_Ga–F_i", "note": "+1 is never the stable charge. Its own record has further notes. HSE06's, DD-r²SCAN's, HISS's and r²SCAN's rest on an extended curve. In DD-r²SCAN and r²SCAN the relaxation energy of Ge_Ga–F_i(+2) is from a calculated point that the curves leave out, where the carrier has partly spread.", "HSE06": 2.63, "DD-r²SCAN": 2.6, "HISS": 3.12}]}, {"quantity": "the classical barrier to capturing an electron, in eV, where the level is in the gap and the curves give one under 2.5", "methods_and_checks": ["DFT, in supercells of 120 to 224 sites, with the screened hybrid HSE06, r²SCAN with 1/ε∞ of exact exchange (DD-r²SCAN), the middle-range hybrid HISS and plain r²SCAN. Each has its own band edges and its own curves, along the line between the two charges' minima. A small v is a vacancy. These missed their lab check: half of 16 in HSE06 were 0.12 to 2.3 eV where the measured activation energy is under 0.09, so a high one doesn't show that the real capture is slow."], "members": [{"member": "O_N–F_i", "note": "+1 is never the stable charge. Its own record has further notes. HSE06's, DD-r²SCAN's and HISS's rest on an extended curve.", "HSE06": 0.04, "DD-r²SCAN": 0.0, "HISS": 0.02}, {"member": "F_i–F_i"}, {"member": "Si_Ga–F_i", "note": "+1 is never the stable charge. Its own record has further notes. HSE06's, DD-r²SCAN's and HISS's rest on an extended curve.", "HSE06": 0.03, "DD-r²SCAN": 0.0, "HISS": 0.02}, {"member": "Ge_Ga–F_i", "note": "+1 is never the stable charge. Its own record has further notes. HSE06's, DD-r²SCAN's and HISS's rest on an extended curve.", "HSE06": 0.04, "DD-r²SCAN": 0.01, "HISS": 0.02}]}, {"quantity": "the classical barrier to capturing a hole, in eV, where the level is in the gap and the curves give one under 2.5", "methods_and_checks": ["DFT, in supercells of 120 to 224 sites, with the screened hybrid HSE06, r²SCAN with 1/ε∞ of exact exchange (DD-r²SCAN), the middle-range hybrid HISS and plain r²SCAN. Each has its own band edges and its own curves, along the line between the two charges' minima. A small v is a vacancy. These missed their lab check: half of 16 in HSE06 were 0.12 to 2.3 eV where the measured activation energy is under 0.09, so a high one doesn't show that the real capture is slow."], "members": [{"member": "O_N–F_i", "note": "+1 is never the stable charge. Its own record has further notes."}, {"member": "F_i–F_i", "note": "DD-r²SCAN's rests on an extended curve.", "HSE06": 0.0, "DD-r²SCAN": 0.01, "HISS": 0.02, "r²SCAN": 0.04}, {"member": "Si_Ga–F_i", "note": "+1 is never the stable charge. Its own record has further notes."}, {"member": "Ge_Ga–F_i", "note": "+1 is never the stable charge. Its own record has further notes.", "HSE06": 0.61, "DD-r²SCAN": 0.61, "HISS": 0.59}]}]}